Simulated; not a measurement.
{"formula": "Rb2Tl2Te2S", "space_group": "C2/m", "property": "Bader charges", "method": {"name": "r²SCAN+rVV10, with Bader's analysis of the density", "program": "our DFT code", "known_error": "In our tests on over 100 crystals, our DFT code's and VASP's mean charges of an element differed by 0.01 e in the median, and by about 0.3 e at most, in perchlorates, where our DFT code's match a calculation with all the electrons."}, "notes": ["A Bader charge is not an oxidation state: in a salt it's usually smaller, and in an alloy it also counts how the atoms share the space.", "Our own script averages the atoms' charges, and gives any maximum of the density on a bond between two like atoms of a non-metal or metalloid to those atoms.", "Electrons between the atoms, as in an electride, count as an atom's unless the density has a maximum there.", "The values leave out spin–orbit coupling."], "structure": {"cell": {"a": 15.858, "b": 4.701, "c": 8.69, "beta": 124.41}, "sites": [["Rb", "4i", 0.4521, 0, 0.2088], ["Tl", "4i", 0.1914, 0, 0.2887], ["Te", "4i", 0.1652, 0, 0.6255], ["S", "2a", 0, 0, 0]], "relaxed_in": "r²SCAN+rVV10", "starting_structure": "a calculated one from the Alexandria database"}, "values": {"mean_charges_e": {"Rb": 0.81, "Tl": 0.44, "Te": -0.77, "S": -0.97}, "mean_basin_volumes_Å3": {"Rb": 31.0, "Tl": 32.0, "Te": 53.0, "S": 34.7}}, "ground_state": {"method": "r²SCAN+rVV10", "program": "our DFT code", "energy_above_hull_meV_per_atom": 49, "magnetic_order": "none"}, "run_times": {"this_property": ["Our DFT code, r²SCAN+rVV10 single point with Bader charges (7 atoms, 144 k-points): 34 s on 4 vCPUs (Intel Xeon)."]}}